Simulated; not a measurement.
{"formula": "CrNiP2", "space_group": "Pmc2_1", "property": "relaxed structure and formation energy", "method": {"name": "r²SCAN", "program": "dft", "known_error": "On magnetic metals in our tests, it missed measured formation enthalpies by 0.08 eV per atom and volumes by 2% on average. Its competing phases and elements may have used any of our builds. Put on one zero, their energies agreed within 0.13 meV per atom in nine of ten, but about one magnetic run in fifty ended in another state."}, "notes": ["A learned potential took the relaxation's first steps, and DFT finished it. No distortion of lower symmetry was looked for, except any that an order of spins or orbitals brings, so the crystal may be unstable against one.", "The hull is built from a list of measured and predicted phases of these elements, in the same method. Most of those were relaxed by a learned potential and then loosely by DFT, which in a few left the potential's cell as it was.", "In our tests the cohesive energies of 22 transition metals missed by 0.4 eV per atom on average, and a compound carries its elements' errors in proportion.", "The states at the Fermi level are averaged over about 0.1 eV.", "A label such as P1 counts that element's sites, in the structure's order.", "r²SCAN puts the magnetic metals Cr, Fe and Co too low in energy beside many of their compounds, so one that has been made can seem unstable, most of all where that element is among its competing phases. In our tests, the formation energies of CoSb, Co₂P, Zr₂Co, HfCo₂, FeGe, FeSi and Cr₃Si lay about 0.1 to 0.2 eV per atom above measured ones, but those of Pt's alloys with Cr or Fe (CrPt₃, FePt, FePt₃ and Fe₃Pt) lay about as far below.", "r²SCAN can give a metal moments that are too large, or that the real one lacks, and can choose the wrong order."], "structure": {"cell": {"a": 3.235, "b": 5.792, "c": 5.249}, "sites": [["Cr", "2a", 0, 0.0526, 0], ["Ni", "2b", 0.5, 0.4509, 0.001], ["P", "2a", 0, 0.3227, 0.3146], ["P", "2b", 0.5, 0.1822, 0.6889]], "relaxed_in": "r²SCAN", "before_relaxation": {"source": "a calculated one, made by putting other elements into a structure from the Materials Project or the Crystallography Open Database and relaxing it with the learned potential PET-OMat", "space_group": "Pmc2_1", "cell": {"a": 3.187, "b": 5.826, "c": 5.242}, "sites": [["Cr", "2a", 0, 0.0555, 0], ["Ni", "2b", 0.5, 0.4505, 0.0031], ["P", "2a", 0, 0.3177, 0.3184], ["P", "2b", 0.5, 0.1769, 0.6912]]}}, "values": {"formation_energy_eV_per_atom": -0.492, "energy_above_hull_meV_per_atom": 44, "cohesive_energy_eV_per_atom": 4.22, "band_gap_eV": 0.0, "states_at_fermi_level_per_eV_per_atom": 0.31, "unenhanced_sommerfeld_coefficient_mJ_per_K2_per_mol_of_atoms": 0.72, "density_g_per_cm3": 5.83, "volume_Å3_per_atom": 12.29, "magnetic_order": "antiferromagnetic", "kind_of_order_is_decided_in_this_method": true, "net_moment_μB_per_formula_unit": 0.0, "dimensions_of_bonding": 3, "is_polar": true, "nearest_neighbours_Å": {"Ni–P": 2.26, "Cr–P": 2.27}, "neighbours": {"Cr": "6 P at 2.27 to 2.42 Å, 2 Cr at 2.69 Å and 2 Ni at 2.82 Å [CrP₆ octahedron, angles 69 to 106°]", "Ni": "6 P at 2.26 to 2.42 Å, 2 Ni at 2.69 Å and 2 Cr at 2.82 Å [NiP₆ octahedron, angles 70 to 106°]", "P1": "2 Cr at 2.27 and 2.38 Å, 4 Ni (2 at 2.30 and 2 at 2.42 Å) and 2 P at 2.67 Å", "P2": "2 Ni at 2.26 and 2.34 Å, 4 Cr (2 at 2.33 and 2 at 2.42 Å) and 2 P at 2.67 Å"}, "lowest_mixture_of_other_formulas": [{"formula": "CrNiP", "space_group": "Pnma", "share_of_atoms": 0.375, "formation_energy_eV_per_atom": -0.612, "structure_is_from": "the Materials Project"}, {"formula": "NiP2", "space_group": "Pnnm", "share_of_atoms": 0.375, "formation_energy_eV_per_atom": -0.436, "structure_is_by_analogy": true}, {"formula": "CrP", "space_group": "Pnma", "share_of_atoms": 0.25, "formation_energy_eV_per_atom": -0.571, "structure_is_from": "the Materials Project"}], "energy_above_that_mixture_meV_per_atom": 44}, "notes_on_the_results": {"notes": ["Through its 6 P, Cr shares faces with 2 Cr, edges with 2 Cr and 4 Ni, and corners with 4 Cr (Cr–P–Cr 125°) and 8 Ni. Through its 6 P, Ni shares faces with 2 Ni, edges with 4 Cr and 2 Ni, and corners with 8 Cr and 4 Ni (Ni–P–Ni 126°).", "The formation energy is relative to antiferromagnetic bcc Cr, ferromagnetic fcc Ni and black P (measured enthalpies usually start from red P or else from white P, which lies higher).", "The NiP₂ in the mixture lies 20 meV per atom below a measured form, which is in space group C2/c (COD 1526196).", "Another structure of this formula, one from our own calculations in space group Pmn2_1, is level with the crystal, and its volume is about 4% smaller."]}, "run_times": {"relaxation_and_ground_state": ["The learned potential PET-OMat, first guess at the structure, which DFT may not use (8 atoms): 7 s on 4 vCPUs (AMD EPYC).", "r²SCAN single point, 10 runs (8 atoms): from 11 s (90 k-points, spin-polarised) to 23 s (480 k-points, spin-polarised, light settings) on 4 vCPUs (AMD EPYC), summing to 3.2 min.", "r²SCAN single point, 17 runs (spin-polarised): from 5 s (8 atoms, 400 k-points, light settings) to 31 s (16 atoms, 448 k-points) on 16 vCPUs (AMD EPYC), summing to 4.5 min.", "r²SCAN relaxation, 3 runs (spin-polarised): from 22 s (16 atoms, 216 k-points, 8 steps) to 26 s (16 atoms, 200 k-points, 7 steps) on 16 vCPUs (AMD EPYC), summing to 71 s.", "r²SCAN single point with band energies (16 atoms, 448 k-points, bands at 210 k-points, spin-polarised): 60 s on 16 vCPUs (AMD EPYC).", "Together these used 2.0 vCPU-hours."]}}